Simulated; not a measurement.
{"formula": "HfWO4", "space_group": "Cmmm", "property": "quasiparticle band gap", "method": {"name": "G₀W₀ from r²SCAN, without phonons or spin–orbit coupling", "program": "VASP 6.6.1", "known_error": "We have no test on such magnets, and in our tests on 16 magnetic insulators of 3d metals, G₀W₀ from r²SCAN missed the measured gap, mostly an optical one, by 0.35 eV on average and by 1.1 at worst, and was usually too narrow, but in one more, which r²SCAN leaves nearly without a gap, it was 2.3 eV too narrow."}, "notes": ["The remaining notes are on the crystal's structure and ground state.", "The gap in r²SCAN+U may be too narrow, but a U on Mo or W can also open a gap in a crystal that is really a metal.", "The magnetic orders were compared without spin–orbit coupling, which is strong on W, and can change which is lowest.", "r²SCAN+U can choose the wrong magnetic order, or give one to a crystal that really has none."], "caution": "The crystal's structure or ground state is in some doubt; see the notes after the results.", "values": {"band_gap_eV": null}, "structure": {"cell": {"a": 6.707, "b": 6.792, "c": 3.211}, "sites": [["Hf", "2a", 0, 0, 0], ["W", "2c", 0.5, 0, 0.5], ["O", "4h", 0.1996, 0, 0.5], ["O", "4i", 0, 0.3049, 0]], "relaxed_in": "r²SCAN+U (U = 3 eV on W)", "starting_structure": "a calculated one from the Alexandria database"}, "ground_state": {"method": "r²SCAN+U", "program": "our DFT code", "energy_above_hull_meV_per_atom": 67, "band_gap_eV": 1.26, "band_gap_with_spin_orbit_eV": 1.3, "magnetic_order": "antiferromagnetic"}, "notes_on_the_results": {"notes": ["G₀W₀ gives no result, since VASP's run in r²SCAN ended with no gap, and so would screen the crystal as a metal.", "The remaining notes are on the crystal's structure and ground state.", "A U works against bonds between atoms of Mo or W, and favours moments in their place. In this crystal, atoms of Mo or W have moments, and their polyhedra share edges or faces. Not all such neighbours really bond. But if these do, their moments, their couplings and the gap may be false, and a form with shorter bonds may be more stable. An oxide may also seem much more stable than it is: of 36 with such moments, the U lowered the energy above the hull in 28, and by over 100 meV per atom in 11."]}, "run_times": {"this_property": ["VASP, G₀W₀@r²SCAN quasiparticle energies with ground states in r²SCAN+U and r²SCAN (12 atoms, 4 k-points, 384 bands, 100 eV screening cutoff, spin-polarised): 2.7 min on 16 vCPUs (AMD EPYC).", "VASP, ground state for G₀W₀, unfinished (12 atoms, 2×2×2 k-mesh): 82 s on 16 vCPUs (AMD EPYC).", "Together these used 66 vCPU-minutes."]}}